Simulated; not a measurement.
{"formula": "IrN2", "space_group": "P2_1/c", "property": "band gap under pressure", "method": {"name": "r²SCAN, from cells of slightly less and more volume with the shape and atoms relaxed, at 0 K", "program": "dft", "known_error": "In our tests of r²SCAN on nine mostly stiff crystals without moments, the gap's dE/d ln V was on average 1.0 eV from the measured one and its dE/dP 7 meV per GPa, though a soft crystal's error per GPa can be many times that."}, "notes": ["The slopes leave out spin–orbit coupling, which can change them."], "caution": "The crystal's structure or ground state is in some doubt; see the notes after the results.", "structure": {"cell": {"a": 4.837, "b": 4.899, "c": 4.877, "beta": 108.02}, "sites": [["Ir", "4e", 0.2327, 0.0004, 0.2203], ["N", "4e", 0.185, 0.0977, 0.7999], ["N", "4e", 0.3249, 0.5869, 0.1585]], "relaxed_in": "r²SCAN", "starting_structure": "a calculated one from the Open Quantum Materials Database"}, "values": {"gap_slope_with_pressure_meV_per_GPa": 6.8, "gap_slope_with_log_volume_eV": -2.49, "least_direct_gap_slope_with_log_volume_eV": -1.77, "hydrostatic_bulk_modulus_GPa": 365}, "measured": ["Measured: bulk modulus 428 GPa."], "ground_state": {"method": "r²SCAN", "program": "dft", "energy_above_hull_meV_per_atom": 323, "band_gap_eV": 0.5, "band_gap_with_spin_orbit_eV": 0.46, "magnetic_order": "none"}, "notes_on_the_results": {"notes": ["With 2% less and more volume (steps of 0.02 in ln V), and the shape and atoms relaxed, the pressure changes by +7.66 and −6.96 GPa, which is a bulk modulus of 365 GPa. Each 1% of volume changes a by 0.32%, b by 0.33% and c by 0.31%, and the angles too.", "The r²SCAN gap changes by +49 meV when squeezed and by −51 meV when stretched, so dE/d ln V is −2.49 eV and dE/dP is 6.8 meV per GPa.", "The least direct gap changes by +34 meV when squeezed and by −37 meV when stretched, so its dE/d ln V is −1.77 eV and its dE/dP is 4.8 meV per GPa.", "The remaining notes are on the crystal's structure and ground state.", "Learned potentials relaxed some other structures of this formula and put them higher, and DFT didn't calculate them, so one may still be lower.", "At its size, the gap in r²SCAN is typically 20 to 40% too narrow, by our tests, and can be under half the real one."]}, "run_times": {"this_property": ["r²SCAN relaxation in a fixed cell, 7 runs (12 atoms, 352 k-points): from 9 s (4 steps) to 22 s (7 steps) on 16 vCPUs (AMD EPYC), summing to 98 s.", "r²SCAN single point with band energies, 3 runs (12 atoms, 192 k-points, bands at 91 k-points): 12 to 15 s each on 4 vCPUs (AMD EPYC), summing to 40 s.", "Together these used 29 vCPU-minutes."]}}